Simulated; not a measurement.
{"formula": "ZrTaCr", "space_group": "Imma", "property": "barrier to an atom's migration", "of": {"atom": "Cr", "mechanism": "interstitial", "path": "the easiest that leads in all three directions"}, "method": {"name": "r²SCAN in a supercell, on paths from nudged elastic bands in the learned potential PET-OMat", "program": "The DFT code, with UPET 0.3.1 and ASE 3.30 for the paths", "known_error": ""}, "notes": ["The barrier is the least energy, above the lowest form of one isolated interstitial, at which the hops that were found join into one network in three directions. The energy to make the interstitial, its binding to other defects, and zero-point motion are left out.", "The supercell has 48 atoms and repeats every 10.6 Å, with the crystal's lattice held. The interstitial is neutral, since the crystal is a metal.", "The potential's own figures, the hops' lengths and the size corrections come from structures that the learned potential PET-OMat relaxed and DFT didn't. The potential was trained on PBE.", "Each energy has its own size correction, for the strain between the defect and its periodic copies, which the potential finds in a cell of 288 atoms.", "The search follows a limited number of forms and hops, and can miss a lower path.", "Fixed settings of the search for hops, unless a run says otherwise: BFGS relaxes the defect's forms to 0.015 eV/Å or for 150 steps, whichever comes first. Each hop is first relaxed halfway along, in up to 5 of the roomiest ways past the atoms in between. Only hops that may bear on a barrier, and a few more, get a band, by one of those ways. Another way gets one only if its middle lies below that band's top, so a lower way can be missed. A band starts with 5 to 9 images between its ends, and has springs of 1 eV/Å² and the improved tangent. FIRE moves it to 0.3 eV/Å or for 25 steps, and then, with its top image climbing and looser limits for the others, to 0.04 eV/Å or for 80 steps. A band that passes a resting place is split there. A top image that hasn't settled is then moved on its own, by BFGS. A hop is given up if its ends relax to other places, if over 0.12 eV/Å is left on its top image, or if an atom jumps over 2.2 Å between images. In a larger cell BFGS relaxes each form and saddle to 0.01 eV/Å or for 110 steps, with a saddle kept from moving along its unstable mode, or along its band if none is found. It counts as lost there if its fastest atom's distance to one of its 4 nearest neighbours changes by over 0.3 Å. Any band still running 120 minutes into the search is stopped, and so is any relaxation at 180 minutes.", "Fixed settings of the denser bands in PET-OMat: up to 12 hops that still have no saddle, and may decide the easiest path or the barrier that was asked for, get such bands from two starts, and keep the lower. Those have 7 to 35 images between their ends, whatever number the run has set, and springs of 5 eV/Å². FIRE moves them whole for up to 250 steps, and only then do their top images climb, by BFGS. They are given up 220 minutes into the search, and in this potential the search's other two limits on time are 180 minutes longer than usual.", "Fixed settings of DFT's correction of a hop: it takes up to 10 quasi-Newton steps, which start from the potential's force constants and move no atom over 0.2 Å. They end once the next is predicted to change the energy by under 0.02 eV, or 0.06 after the last that is allowed, and that change is added. A saddle whose first forces reach 0.15 eV/Å (rms) is also tested by a step off it, if any step is left.", "The values leave out spin–orbit coupling.", "The remaining notes are on the crystal's structure and ground state.", "r²SCAN puts the magnetic metals Cr, Fe and Co too low in energy beside many of their compounds, so one that has been made can seem unstable, most of all where that element is among its competing phases.", "r²SCAN can give a metal moments that are too large, or that the real one lacks, and can choose the wrong order."], "caution": "Some of these results are doubtful; see the notes after them.", "structure": {"cell": {"a": 5.283, "b": 5.545, "c": 7.52}, "sites": [["Zr", "4e", 0, 0.25, 0.6252], ["Ta", "4a", 0, 0, 0], ["Cr", "4c", 0.25, 0.25, 0.25]], "relaxed_in": "r²SCAN", "starting_structure": "a guess, made by putting other elements into a known structure and scaling its cell"}, "values": {"barrier_in_all_three_directions_eV": 1.46, "hops_calculated_in_DFT": [{"between": "two like forms of the interstitial", "atoms_move_by_Å": [3.87, 1.01, 1.01], "saddle_above_the_lowest_form_eV": 1.46}, {"between": "two like forms of the interstitial", "atoms_move_in_step": false, "atoms_move_by_Å": [4.45, 1.95, 1.01, 1.01], "saddle_above_the_lowest_form_eV": 1.47}, {"between": "two like forms of the interstitial", "atoms_move_in_step": false, "atoms_move_by_Å": [4.55, 1.95, 1.01, 1.01], "saddle_above_the_lowest_form_eV": 1.47}, {"between": "two like forms of the interstitial", "atoms_move_in_step": false, "atoms_move_by_Å": [4.13, 1.95, 1.01, 1.01], "saddle_above_the_lowest_form_eV": 1.48}, {"between": "two like forms of the interstitial", "atoms_move_by_Å": [4.5, 1.01, 1.01], "saddle_above_the_lowest_form_eV": 1.49}], "neighbours_of_the_atom_that_moves_farthest": {"at_the_limiting_saddle": "2 Zr at 2.32 to 2.35 Å, 2 Ta at 2.51 to 2.88 Å and 4 Cr at 2.55 to 2.89 Å", "nearest_other_atom_there": "Ta at 3.56 Å", "nearest_Zr_there_had_they_not_moved": "1.66 to 1.77 Å"}, "size_correction_in_the_barrier_eV": 0.02, "by_the_learned_potential_alone": {"barrier_in_all_three_directions_eV": 1.5, "energies_along_the_limiting_hop_without_size_correction_eV": [0.0, 0.38, 0.52, 1.03, 1.48, 0.71, 0.32, 0.04, 0.0], "limiting_hop_bows_by_Å": 0.9}}, "ground_state": {"method": "r²SCAN", "program": "dft", "energy_above_hull_meV_per_atom": 81, "magnetic_order": "antiferromagnetic"}, "notes_on_the_results": {"notes": ["As the potential relaxes it, without DFT, the interstitial is a pair of Cr atoms 2.02 Å apart, in place of one on a site of Cr.", "The path also needs 1 other kind of hop, with a lower saddle, which this calculation left to the potential.", "The supercell's net moment is 0.3 μB with the interstitial at rest, and 2.6 at the saddle, where the moving Cr has 2.3. Each was started from one pattern of spins, and other states of the spins or orbitals, which weren't searched, could shift the barrier. Hops that differ only in the spins of their two sites count as one, so another of them may be lower.", "On the potential's interstitial and saddle, r²SCAN found forces of 0.30 eV/Å (rms). Relaxing them in r²SCAN moved atoms by up to 0.20 Å. That took 2 steps for the interstitial and 3 steps for the saddle.", "Of 10 candidate hops, the potential has a finished band for 9. The search dropped 1 of the 10 beforehand, for lying over about 5 eV halfway or for sliding to another resting place. With no correction for the cell's size, it has the limiting hop's top at 1.48 eV. The lowest hops that this calculation left to the potential are one in which 3 atoms move together, by 1.25, 1.01 and 1.01 Å, with its top at 0.19 eV; one in which 3 atoms move, but not in step, by 4.99, 1.01 and 1.01 Å, at 1.48 eV by a path that bows 2.7 Å; one in which 3 atoms move together, by 5.24, 1.01 and 1.01 Å, at 1.72 eV.", "The easiest path, which crosses the crystal along a, takes 0.40 eV without a size correction, by a calculation that rests partly on structures which only the potential relaxed.", "For such a defect a potential can be much farther from DFT than for a simple ion in a salt. To the potential this lattice is stretched, with a mean tension of 3.8 GPa, which can shift its own values. PET-OMat takes no spins as input, and learned mostly from parallel ones.", "In the supercell the potential has 0.19 eV for the saddle that limits its own easiest path, and on the same structures, with no atom moved, a second potential, MACE-MPA-0, has 0.02 eV."]}, "run_times": {"this_property": ["The learned potential PET-OMat, relaxations and nudged elastic bands for an interstitial's hops, then single points of the smaller cell in MACE-MPA-0 (49 atoms, at least 9 paths, minima and saddles relaxed again with 289 atoms): 50 min on 16 vCPUs (AMD EPYC).", "The learned potential PET-OMat, finite-difference Hessian to precondition DFT's steps, 6 runs (49 atoms): 19 to 32 s each on 4 vCPUs (AMD EPYC), summing to 2.6 min.", "r²SCAN single point, 30 runs (49 atoms, 72 k-points, spin-polarised): 2.1 to 9.3 min each on 16 vCPUs, summing to 2.6 h.", "Together these used 55 vCPU-hours."]}}